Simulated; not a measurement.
{"what": "The passage of one N atom through monolayer 1H-MoS₂ with no defect.", "series": ["Non-metal atoms through monolayer 1H-MoS₂ with no defect (the atom changes)", "N atoms through openings in monolayer 1H-MoS₂ (the opening changes)", "N atoms through sheets with no defect (the sheet changes)"], "method": "Plane-wave PAW DFT in VASP 6.6.1, with Gaussian smearing of 0.01 eV, and a correction of the energy for the cell's dipole. Structures, and every value that names no other method, are from r²SCAN+rVV10 on Γ alone, at its own lattice constant. Structures, paths and vibrations are on quicker settings (450 eV, coarser grids and softer datasets), and the values under energies are single points at 500 eV. At each minimum and top the next lower total moment was tried too. So was the next higher, if the free guest and the empty sheet have that much, if moments were opposed, or if the gap for turning a spin was under 1.2 eV. Where a low-lying state had two or more unpaired electrons on separate atoms, one start with those opposed was tried as well. The values of HSE06+D3(BJ), rev-vdW-DF2, RPBE+D3(0) are single points at those structures, from r²SCAN+rVV10's lowest spin state and any of another total within 0.4 eV, and not their own minima or saddles. D3 is added by the library dftd3, with no three-body term. Each value under energies includes the change that r²SCAN+rVV10 gave on a shifted 2×2 k-mesh. The periodic cell is neutral, with one guest, and the sheet free-standing, with no substrate or field. Spin is collinear, with no spin–orbit coupling. Energies are static, with no zero-point or thermal terms, except where they say so.", "search": "The learned potential PET-MAD-S 1.6 proposed the structures: it dropped the atom on up to ten spots of each face (or of one, where they're alike) and put it at 16 random places in the sheet, all within 2.4 Å of the cell's middle, and relaxed 7 ways through, of which 3 had their minima relaxed in DFT. The minima and tops given here were then relaxed in r²SCAN+rVV10, with every atom free and the cell fixed, by our own optimiser. A hop's images were roughly relaxed across it, each with a spring to its proposed place, and its saddle was then converged with no spring. A saddle's order was tested only in the guest's own vibrations. The atom was also dropped on any of the usual sites that those lacked in r²SCAN+rVV10 itself, and straight over the potential's best landing if that lay within the sheet and no other drop had reached it. The path is the lowest over all those hops, which may be joined through copies by symmetry. Hops that looked far lower than the highest weren't climbed. No path was tried on which the atom stays behind in place of one of the sheet's, or carries one away, so a lower route may exist.", "lab_check": "This kind missed its only measured barrier: r²SCAN+rVV10 gives 4.2 eV for H through flat graphene, four times the 1.0 eV that one lab infers for it (Sun et al., arXiv:1912.09220), perhaps of another process. H's binding to graphene is within 3% of a value inferred from its lifetime on graphite, and Si's bond in graphene's vacancy within 4% of its imaged length. Six of seven observed sites or moments are right. The exception is H on h-BN, which is seen on B in a thin film, and here rests unbonded. Nothing is checked for the chalcogenides, or for a barrier at a defect.", "known_errors": "The search can miss a lower path or minimum. Two random cases that were searched again, harder and from another seed, gave the same within 1 meV, which is too few to say how often. The cell's size is still untested for atoms. The other functionals are at the main one's lattice constant, so part of their spread is strain. In graphene and h-BN, RPBE gains about 0.8 eV for each Å by which the sheet's bonds lengthen in all, which can be most of a low barrier, and rev-vdW-DF2 a third of that. ", "definitions": "A minimum counts if the guest has pulled none of the sheet's atoms from its place, or else only where no other was found. A landing is the lowest such one that an atom dropped from that side relaxed into, which can lie within the sheet, or any lower one on the paths at over 2.1 Å from the middle on that side, if the way from there has the same top. A barrier is the path's top over that landing, so it leaves out the energy to get away again afterwards. The binding energy is the free atom's and the empty sheet's, less that of the deepest minimum that counts, which needn't lie on the path. A height is over the sheet's middle plane, as that lies about the atom.", "empty_sheet": {"cell": "Mo27S54", "lattice_constant_A": 3.176, "faces_are_alike": true, "widest_straight_channel_radius_to_the_nuclei_A": 1.83, "cell_moment_muB": 0, "gap_between_the_cells_levels_at_Γ_eV": {"r²SCAN+rVV10": 1.78, "HSE06+D3(BJ)": 2.17}}, "free_atom_moment_muB": {"r²SCAN+rVV10": 3.0, "HSE06+D3(BJ)": 3.0, "rev-vdW-DF2": 3.0, "RPBE+D3(0)": 3.0}, "outcome": "A trap lies on the path, out of which the atom has to climb about 2.9 eV in r²SCAN+rVV10, more than the barrier from above. In r²SCAN+rVV10 the top lies 0.2 eV over the free atom, so a landed atom leaves the sheet more easily than it passes, unless leaving has as high a barrier, which wasn't calculated.", "energies": {"barrier_from_above_eV": {"r²SCAN+rVV10": 1.35, "HSE06+D3(BJ)": 1.22, "rev-vdW-DF2": 1.17, "RPBE+D3(0)": 1.62}, "binding_energy_eV": {"r²SCAN+rVV10": 1.11, "HSE06+D3(BJ)": 1.04, "rev-vdW-DF2": 1.44, "RPBE+D3(0)": 1.43}, "top_over_the_free_atom_eV": {"r²SCAN+rVV10": 0.23, "HSE06+D3(BJ)": 0.18, "rev-vdW-DF2": -0.28, "RPBE+D3(0)": 0.19}, "deepest_minimum_over_half_a_molecule_of_N₂_eV": {"r²SCAN+rVV10": 3.66, "HSE06+D3(BJ)": 3.83, "rev-vdW-DF2": 3.67, "RPBE+D3(0)": 3.6}, "top_over_half_a_molecule_of_N₂_eV": {"r²SCAN+rVV10": 5.01, "HSE06+D3(BJ)": 5.05, "rev-vdW-DF2": 4.84, "RPBE+D3(0)": 5.23}}, "agreement": {"barrier_from_above": "The 4 functionals span 0.45 eV (33% of r²SCAN+rVV10's value), and agree on the sign.", "binding_energy": "The 4 functionals span 0.40 eV (36% of r²SCAN+rVV10's value), and agree on the sign.", "top_over_the_free_atom": "The 4 functionals span 0.51 eV (222% of r²SCAN+rVV10's value), and differ in sign."}, "the_guest's_vibrations_per_cm": {"about": "Harmonic, and negative where imaginary. The sheet is held still, so the top's lowest, which is taken as the one along the path, can be real. Those under about 100, or 200 for H, are within the noise.", "at_the_landing_from_above": [43, 185, 836], "at_the_top": [402, 568, 809]}, "what_zero_point_energy_would_add_to_the_barrier_eV": 0.02, "landing_from_above": {"height_A": 3.06, "nearest_neighbours_A": {"S": [1.52]}, "moment_in_the_guest's_paw_sphere_muB": 0.51, "guest_bader_charge_e": -0.95, "largest_move_of_a_sheet_atom_A": 0.05, "cell_moment_muB": {"r²SCAN+rVV10": 1.0, "HSE06+D3(BJ)": 1.0, "rev-vdW-DF2": 1.0, "RPBE+D3(0)": 1.0}, "gap_between_the_cells_levels_at_Γ_eV": {"r²SCAN+rVV10": 0.72, "HSE06+D3(BJ)": 1.41}}, "top_of_the_path": {"height_A": 0.76, "nearest_neighbours_A": {"S": [1.66], "Mo": [2.02, 2.05, 2.38]}, "moment_in_the_guest's_paw_sphere_muB": 0.03, "guest_bader_charge_e": -1.27, "largest_move_of_a_sheet_atom_A": 0.34, "sheet_bonds_opened": ["Mo–S from 2.41 to 3.00 Å"], "cell_moment_muB": {"r²SCAN+rVV10": 1.0, "HSE06+D3(BJ)": 1.0, "rev-vdW-DF2": 1.0, "RPBE+D3(0)": 1.0}, "gap_between_the_cells_levels_at_Γ_eV": {"r²SCAN+rVV10": 0.77, "HSE06+D3(BJ)": 1.43}, "energy_of_deforming_the_sheet_alone_eV": 2.24}, "lower_minimum_with_an_atom_of_the_sheet_out_of_its_place": {"under_the_deepest_that_counts_on_the_quicker_settings_eV": 1.5, "height_A": 1.16, "from_the_axis_A": 1.79, "nearest_neighbours_A": {"S": [1.64], "Mo": [2.14, 2.15, 2.17]}, "sheet_bonds_opened": ["Mo–S from 2.41 to 3.30 Å", "Mo–S from 2.41 to 3.37 Å", "Mo–S from 2.41 to 3.37 Å"]}, "path": {"about": "From above to below, in r²SCAN+rVV10 on the quicker settings and the coarser mesh. Energies count from the landing from above, and the images' include the smearing's entropy. Images are only roughly relaxed, on springs, and can lie a few per cent over a saddle. Of two humps in a hop that mirror each other only one was climbed.", "steps": [{"minimum_eV": 0.0, "height_A": 3.06, "nearest_neighbours_A": {"S": [1.52]}}, {"hop": "climbed", "top_eV": 1.12, "images_height_A": [3.06, 2.99, 2.73, 2.64, 1.99, 1.75, 1.59, 1.33, 1.21, 1.16], "images_eV": [0.0, 0.07, 0.58, 1.12, 0.44, 0.58, 0.26, 0.02, -0.92, -1.5], "images_cell_moment_muB": [1.0, 1.0, 1.0, 1.0, 1.0, 1.0, 1.0, 1.0, 1.0, 1.0], "its_dips_relaxed": [{"minimum_eV": 0.43, "height_A": 2.02, "nearest_neighbours_A": {"S": [1.58], "Mo": [2.16]}}]}, {"minimum_eV": -1.5, "height_A": 1.16, "nearest_neighbours_A": {"S": [1.64], "Mo": [2.14, 2.15, 2.17]}}, {"hop": "climbed", "top_eV": 1.44, "images_height_A": [1.16, 1.22, 1.33, 1.52, 1.32, 0.95, 0.76, 0.38, 0.0], "images_eV": [-1.5, -0.92, 0.01, 0.28, 0.68, 1.32, 1.44, 1.03, 0.51], "images_cell_moment_muB": [1.0, 1.0, 1.0, 1.0, 1.0, 1.0, 1.0, 1.0, 1.0]}, {"minimum_eV": 0.51, "height_A": 0.0, "nearest_neighbours_A": {"Mo": [1.98, 1.98, 1.98]}}, {"hop": "a copy of another by symmetry", "top_eV": 1.44, "images_height_A": [-0.0, -0.38, -0.76, -0.95, -1.32, -1.52, -1.33, -1.22, -1.16], "images_eV": [0.51, 1.03, 1.44, 1.32, 0.68, 0.28, 0.01, -0.92, -1.5], "images_cell_moment_muB": [1.0, 1.0, 1.0, 1.0, 1.0, 1.0, 1.0, 1.0, 1.0]}, {"minimum_eV": -1.5, "height_A": -1.16, "nearest_neighbours_A": {"S": [1.64], "Mo": [2.14, 2.15, 2.17]}}, {"hop": "a copy of another by symmetry", "top_eV": 1.12, "images_height_A": [-1.16, -1.21, -1.33, -1.59, -1.75, -1.99, -2.64, -2.73, -2.99, -3.06], "images_eV": [-1.5, -0.92, 0.02, 0.26, 0.58, 0.44, 1.12, 0.58, 0.07, 0.0], "images_cell_moment_muB": [1.0, 1.0, 1.0, 1.0, 1.0, 1.0, 1.0, 1.0, 1.0, 1.0], "its_dips_relaxed": [{"minimum_eV": 0.43, "height_A": -2.02, "nearest_neighbours_A": {"S": [1.58], "Mo": [2.16]}}]}, {"minimum_eV": 0.0, "height_A": -3.06, "nearest_neighbours_A": {"S": [1.52]}}], "higher_paths_tops_eV": [2.3]}, "structures": {"about": "Cartesian positions in Å, from r²SCAN+rVV10, of the guest and then of 24 of the sheet's atoms about its way.", "cell": [[14.29, 8.25, 0.0], [-14.29, 8.25, 0.0], [0.0, 0.0, 17.0]], "empty": ["Mo 3.17 1.83 0.00", "Mo 0.00 1.83 0.00", "S 1.59 0.92 1.56", "S 1.59 0.92 -1.56", "S 0.00 3.67 1.56", "S 0.00 3.67 -1.56", "Mo -3.18 -3.67 0.00", "S -1.59 -4.58 1.56", "S -1.59 -4.58 -1.56", "Mo 0.00 -3.67 0.00", "S 1.59 -4.58 1.56", "S 1.59 -4.58 -1.56", "Mo -1.59 -0.92 0.00", "S 0.00 -1.83 1.56", "S 0.00 -1.83 -1.56", "Mo 3.18 -3.67 0.00", "Mo 1.59 -0.92 0.00", "S 3.18 -1.83 1.56", "S 3.18 -1.83 -1.56", "S -3.18 -1.83 1.56", "S -3.18 -1.83 -1.56", "Mo -3.18 1.83 0.00", "S -1.59 0.92 1.56", "S -1.59 0.92 -1.56"], "landing_from_above": ["N 0.02 -1.84 3.06", "Mo 3.18 1.84 0.00", "Mo 0.00 1.83 0.00", "S 1.59 0.92 1.56", "S 1.59 0.92 -1.56", "S 0.00 3.66 1.56", "S 0.00 3.67 -1.56", "Mo -3.17 -3.66 0.00", "S -1.59 -4.59 1.56", "S -1.59 -4.59 -1.56", "Mo 0.02 -3.70 0.00", "S 1.59 -4.59 1.57", "S 1.59 -4.59 -1.57", "Mo -1.63 -0.90 -0.03", "S -0.03 -1.82 1.53", "S 0.00 -1.84 -1.54", "Mo 3.17 -3.67 0.00", "Mo 1.62 -0.92 0.00", "S 3.18 -1.84 1.57", "S 3.19 -1.83 -1.57", "S -3.18 -1.83 1.56", "S -3.20 -1.84 -1.58", "Mo -3.18 1.84 0.00", "S -1.59 0.91 1.56", "S -1.59 0.94 -1.58"], "top_of_the_path": ["N -0.08 -0.52 0.82", "Mo 3.25 1.85 0.05", "Mo -0.04 1.78 0.22", "S 1.81 0.96 1.71", "S 1.57 0.90 -1.39", "S -0.02 3.66 1.69", "S 0.01 3.56 -1.41", "Mo -3.18 -3.66 -0.03", "S -1.61 -4.56 1.57", "S -1.56 -4.58 -1.54", "Mo 0.01 -3.67 0.04", "S 1.62 -4.57 1.59", "S 1.57 -4.58 -1.53", "Mo -1.84 -0.84 -0.12", "S 0.27 -1.84 1.76", "S 0.01 -1.84 -1.49", "Mo 3.22 -3.67 0.00", "Mo 1.79 -1.02 0.13", "S 3.39 -1.90 1.61", "S 3.23 -1.84 -1.58", "S -3.26 -1.82 1.51", "S -3.28 -1.88 -1.70", "Mo -3.28 1.89 -0.05", "S -1.88 1.00 1.61", "S -1.60 1.03 -1.54"]}, "run_times": ["r²SCAN+rVV10 relaxations of the perfect sheet's unit in VASP, at eight lattice constants (3 atoms): 1,317 s on 8 vCPUs (AMD EPYC).", "r²SCAN+rVV10 relaxation in VASP, with any trials of other spin states, 14 runs (81 to 82 atoms): 344 to 10,881 s each on 32 vCPUs (AMD EPYC, Intel Xeon).", "a search for resting places and paths, by the learned potential PET-MAD-S 1.6 (82 atoms): 1,427 s on 8 vCPUs (AMD EPYC).", "r²SCAN+rVV10 relaxation of one image across its path, in VASP, 58 runs (82 atoms): 1,979 to 7,858 s each on 16 vCPUs (AMD EPYC, Intel Xeon).", "r²SCAN+rVV10 search for a saddle in VASP, with the guest's vibrations and any trials of other spin states there, 12 runs (82 atoms): 3,082 to 12,025 s each on 32 vCPUs (AMD EPYC, Intel Xeon).", "single points in VASP, with any trials of other spin states, by r²SCAN+rVV10, rev-vdW-DF2, RPBE+D3(0), 3 runs (81 to 82 atoms): 3,382 to 12,716 s each on 16 vCPUs (AMD EPYC).", "single points in VASP, with any trials of other spin states, by r²SCAN+rVV10, HSE06+D3(BJ), 3 runs (81 to 82 atoms): 1,816 to 9,413 s each on 32 vCPUs (AMD EPYC, Intel Xeon).", "single points in VASP, with any trials of other spin states, by r²SCAN+rVV10 (81 atoms): 1,140 s on 16 vCPUs (AMD EPYC).", "the guest's vibrations by finite differences, in r²SCAN+rVV10, in VASP (82 atoms): 4,552 s on 16 vCPUs (Intel Xeon).", "single points in VASP, with any trials of other spin states, by r²SCAN+rVV10, rev-vdW-DF2, RPBE+D3(0), 2 runs (1 to 2 atoms): 296 to 810 s each on 8 vCPUs (AMD EPYC).", "single points in VASP, with any trials of other spin states, by r²SCAN+rVV10, HSE06+D3(BJ), 2 runs (1 to 2 atoms): 225 to 482 s each on 8 vCPUs (AMD EPYC).", "single points in VASP, with any trials of other spin states, by r²SCAN+rVV10 (1 atoms): 145 s on 8 vCPUs (AMD EPYC).", "r²SCAN+rVV10 relaxation in VASP, with any trials of other spin states (2 atoms): 235 s on 8 vCPUs (AMD EPYC)."]}